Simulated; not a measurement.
{"formula": "La(CN2)Cl", "space_group": "P2_1/m", "property": "point defect", "of": {"defect": "Mg on La's site"}, "method": {"name": "r²SCAN supercell at one k-point, searched from several starting structures in PBEsol, corrected for its size, and set against HSE06's band edges", "program": "VASP 6.6.1, with our DFT code for the band edges and the permittivity, and pydefect 0.10.1 for the correction", "known_error": "Twenty-four acceptors' levels were 0.26 eV from measured ones on average, and mostly too deep, and localised holes were up to 0.8 eV too deep; formation energies were 0.5 eV off for Schottky and Frenkel pairs, nearly all in halides, and a like calculation of neutral oxygen vacancies was 0.8 eV off."}, "notes": ["Charges from +1 to −1 were calculated, in a supercell of 60 atoms whose images lie 9.7 Å apart. There, at one mean-value k-point, away from Γ, VASP relaxed eight defect structures with PBEsol, and then, with r²SCAN, the best at each charge that the defect held. A relaxation stops, often at its first step in the second functional, once it is predicted to gain under 4 meV more in the first or 8 meV in the second, and that gain is counted. One that runs out of steps may have up to 50 meV left. The size correction (after Kumagai and Oba) uses a static permittivity of 11.7 to 17.7 by axis.", "The remaining notes are on the crystal's structure and ground state.", "The gap in r²SCAN is typically 20 to 30% too narrow, by our tests."], "caution": "Some of these results are doubtful; see the notes after them.", "values": {"host_band_gap_eV": 4.66, "stable_charges": [0, -1], "further_charges_may_be_stable": true, "transition_levels": [{"charges": "0/-1", "above_valence_band_eV": 0.98, "below_conduction_band_eV": 3.68, "kind": "hole localised at the defect"}], "formation_energy_with_fermi_level_at_valence_band_top_eV": {"0": 3.7, "-1": 4.68}, "formation_energy_with_fermi_level_in_mid_gap_eV": 2.35, "growth_for_these_energies": {"chemical_potentials_from_elements_at_0_K_eV": {"Mg": -1.57, "La": -3.12}, "in_equilibrium_with": ["elemental C", "solid MgCN₂ from the Materials Project", "solid La₂NCl₃ from the Materials Project", "solid La₂(CN₂)NCl from the Materials Project"]}, "unpaired_electrons": {"0": 1, "-1": 0}, "capture_of_a_carrier": {"charge_before": 0, "captures": "electron", "zero_phonon_line_eV": 3.68, "relaxation_energy_eV": 0.77, "mean_phonon_energy_meV": 58, "huang_rhys_factor": 13.1, "classical_barrier_to_nonradiative_capture_eV": 2.78, "emission_peak_if_radiative_eV": 2.92, "emission_width_at_300_K_eV": 0.55}}, "structure": {"cell": {"a": 5.338, "b": 4.035, "c": 7.589, "beta": 100.43}, "sites": [["La", "2e", 0.1781, 0.25, 0.236], ["C", "2e", 0.3466, 0.25, 0.8588], ["N", "2e", 0.1225, 0.25, 0.881], ["N", "2e", 0.5676, 0.25, 0.841], ["Cl", "2e", 0.7445, 0.25, 0.4567]], "relaxed_in": "r²SCAN", "starting_structure": "a measured one from the Crystallography Open Database"}, "ground_state": {"method": "r²SCAN", "program": "our DFT code", "energy_above_hull_meV_per_atom": 0, "magnetic_order": "none"}, "notes_on_the_results": {"notes": ["Aligned by the mean electrostatic potential, HSE06's valence-band top lies 0.47 eV below r²SCAN's, and its conduction-band bottom 0.47 eV above r²SCAN's, whose gap is 3.72 eV with the supercell's settings. Unless it is said below, a deep level stays put while those edges move, so its depth changes by that edge's shift.", "At the level (0/−1) the hole is localised on and around one N (one with 1 C, 1 La and 1 Mg neighbours). Its energy is taken from the orbital that it empties, in the distorted cell with that orbital filled, since r²SCAN would spread it out, and moves with the valence-band top from r²SCAN to HSE06. It isn't known whether the defect can turn positive, since no starting structure put a second hole into the first one's distortion.", "At a charge of −1, it has 5 N at 2.14 to 2.31 Å, where La had 5 N at 2.56 to 2.66 Å and 4 Cl at 3.05 to 3.18 Å (of which 4 Cl are now 3.61 to 3.80 Å away), and lies 0.7 Å off the site. At a charge of 0 the defect has the localised hole. 43% of its orbital is on one N, with 37% on another N nearby. The first N's bond to C, of 1.22 Å, lengthens by 0.01 Å, its bond to Mg, of 2.25 Å, lengthens by 0.01 Å, and its bond to La, of 2.61 Å, lengthens by 0.16 Å.", "By these energies the crystal can't form from Cl₂ and N₂ at 1000 K and 1 bar (−1.20 eV for Cl and −1.03 eV for N), so the growth that needs the least of those gases is taken, whether or not it is the best.", "At a charge of 0 the defect can capture an electron from the conduction-band bottom, which frees 3.68 eV. The atoms then move, by 3.5 amu^½ Å in mass-weighted distance, and give 0.77 eV to phonons, so the emission peaks at 2.92 eV. Of that relaxation, 0.26 eV is the correction for the cell's size, mostly for the ions' polarisation beyond it. The motion and its forces are only those within the cell. By the forces that set off that motion, the phonons' mean energy is 58 meV, and so the Huang–Rhys factor is 13. That makes the band 0.50 eV wide at half its height in the cold, and 0.55 eV at 300 K. The two states' parabolas cross 2.8 eV up, which is the classical barrier to capture without light. Any error in HSE06's gap passes into these energies. Stiff modes rule the phonons' mean energy, so the Huang–Rhys factor is a lower bound. In our tests in GaN, this method's emission peaks were 0.15 to 0.9 eV too low.", "Much of the conduction-band bottom lies on La, whose 4f levels r²SCAN misplaces, so the defect's levels are less sure than usual.", "By this method a hole also traps itself in the perfect crystal, by 0.41 eV, so no more than the rest of its depth binds it to the defect.", "Only the nearest neighbours are listed, so longer bonds may be left out. HSE06 often makes so wide a gap too narrow, by a few tenths of an eV or, in the widest, by over 2 eV, so levels may lie further from one edge or both than is given, and one just inside the true gap may be missed. The edges' error also passes into the formation energies of charged states, and of those with a shallow or localised carrier."]}, "run_times": {"this_property": ["Our DFT code, r²SCAN single point (10 atoms, 60 k-points): 7 s on 4 vCPUs (Intel Xeon 6975P-C).", "Our DFT code, HSE06 single point with band energies (10 atoms, 36 k-points, bands at 3 k-points): 48 s on 16 vCPUs (Intel Xeon).", "Our DFT code, r²SCAN single point with band energies (10 atoms, 120 k-points, bands at 4 k-points): 4 s on 4 vCPUs (AMD EPYC).", "Our DFT code, r²SCAN DFPT Γ-point phonons, permittivity and Born charges with their ground state (10 atoms, 60 k-points, further k-points of its own for the field's response): 21 s on 16 vCPUs (AMD EPYC).", "pydefect, finite-size charge corrections, 18 runs: 2 to 6 s each on 4 vCPUs, summing to 52 s.", "Its runs, timed or not, include those on the perfect crystal, and any on an element, but not those behind its hull of competing phases."]}}